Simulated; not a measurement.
{"material": "amorphous SiO₂/largely crystalline HfO₂ with an oxide layer of 75% P and 25% La", "family": "dipole layers between amorphous silica and largely crystalline hafnia", "design": {"dopant": "La", "codopant": "P", "share": 75}, "added_cations_1e14_per_cm2": {"La": 1.81, "P": 5.44}, "method": "Learned potentials made this structure. NEP89 quenched the two films, and PET-MAD relaxed them, and then, with every mass set to 25 u, melted the middle of the stack at 5000 K, held it at 3200 K for 4.5 ps, cooled it to 1400 K in 9 ps and then to 100 K, and relaxed it. r²SCAN at 500 eV (PAW, Γ point, dipole correction) then relaxed it for up to 12 steps, towards 0.12 eV/Å. Atoms tagged 0 stayed where the potentials put them, and those tagged 2 moved as one body. The undoped stacks' and crystalline oxides' values were calculated beforehand in the DFT code, with the same PAW files. A threshold shift is the vacuum step of a blank, which is the same stack with a layer of HfO₂, less this stack's. In trials with P alone, no chain of bonds joined the silica to the hafnia in 3 of 16 cells. The shift of such a cell is that of two separate faces with the oxide between them, and not of a bonded gate stack.", "check_against_measurements": "This method missed its check: for six elements, differences between mean shifts were 0.32 V off, where 0.25 was allowed and predicting no change gives 0.44. That supports a large change's direction, and not its size. The other quantities are unchecked. No measured shift was compared for P.", "limits": "There is no silicon channel, gate metal or fixed charge, and the layer was put at the interface by hand. The potentials have no explicit long-range electrostatics. PET-MAD's energies favour large dipoles more than r²SCAN's do, so it probably exaggerates differences between layers. The slab's free faces can set its gap. The melt's height is fixed by an assumed volume for each oxide, which the added thickness mostly repeats.", "note": "This is one small glass. Its step scatters from glass to glass by 0.6 to 1.2 V, depending on the layer, so only the mean of many is a prediction. A state's shares are as the DFT code divides it among the atoms, and another division would give other shares.", "zero_of_the_shifts": "The blank only adds HfO₂ to HfO₂, which should shift nothing, yet its vacuum step lies 0.26 ± 0.05 V from that of the stack with no layer, for an unknown cause. So the zero of these shifts is unsure by about that much, and those from the blank were mostly more negative than the measured ones.", "threshold_shift_of_all_cells_V": {"mean": -0.51, "standard_error": 0.103, "cells": 127, "mean_from_the_stack_with_no_layer": -0.246}, "r2SCAN": {"vacuum_step_hafnia_less_silica_eV": -0.911, "slab_gap_eV": 4.502, "highest_filled_state_shares": {"Si": 0.0, "O": 0.95, "Hf": 0.04, "P": 0.0, "La": 0.0}, "lowest_empty_state_shares": {"Si": 0.0, "O": 0.4, "Hf": 0.6, "P": 0.0, "La": 0.0}, "threshold_shift_V": -1.001, "largest_force_left_eV_per_angstrom": 0.117, "dopants": {"La": {"effective_coordination_number": 4.4, "oxygen_bond_angstrom": 2.376, "share_of_its_oxygens_on_Si": 0.1, "share_of_its_oxygens_on_Hf": 0.4}, "P": {"effective_coordination_number": 3.88, "oxygen_bond_angstrom": 1.541, "share_of_its_oxygens_on_Si": 0.26, "share_of_its_oxygens_on_Hf": 0.48}}, "Si_O_Si_bridges": 43, "oxygens_on_one_Si": 10, "O_O_bonds": 0}, "structure_from_the_learned_potentials": {"cell_angstrom": [10.5, 10.5, 30.0], "elements": "Si Si O O O O Si Si O Si Si Si O O Si O O O O O Si Si Si O Si Si O O Si Si O Si O O O O O Si Si O O O O O O O O O O O Si O Si O O O Si O O O Si O O O O O O O O Si Si O O O O O O O O Hf Hf O Hf Hf O O Hf O O Hf Hf O O O Hf O O O O O O O Hf O O Hf Hf Hf Hf O O Hf Hf O O O Hf Hf O O O O O O Hf O O Hf Hf O O O O Hf O O Hf O O O Hf O Hf O P O O O O O O O P O P O La O P O O O O P O O O O P La", "tags": "01010001011101111101010101100000111011110001101110110101101000011001101012222211222222211221121212121111111222211221222111212212121221111122111111111111111111111111111111", "positions_angstrom": [[0.085, 1.847, 6.244], [1.018, 8.048, 9.187], [5.733, 1.923, 8.906], [3.649, 10.064, 10.552], [9.48, 2.924, 5.612], [9.494, 8.159, 6.184], [8.336, 3.964, 6.239], [0.824, 0.32, 12.692], [6.788, 7.422, 5.954], [2.751, 3.874, 10.973], [6.717, 1.918, 10.2], [5.383, 7.031, 16.079], [6.843, 3.628, 5.665], [5.581, 5.855, 11.486], [4.898, 7.339, 11.257], [3.612, 7.443, 12.238], [6.587, 8.028, 16.698], [10.049, 9.93, 12.608], [8.656, 5.58, 6.135], [9.194, 7.499, 12.834], [0.212, 9.227, 6.535], [0.468, 4.32, 10.939], [4.4, 2.756, 8.511], [1.829, 5.149, 10.468], [8.275, 7.118, 6.616], [8.748, 7.308, 9.736], [10.337, 7.0, 9.484], [4.267, 8.167, 5.172], [3.259, 9.254, 5.922], [3.869, 7.798, 8.291], [1.657, 8.867, 5.811], [5.261, 3.991, 5.926], [1.397, 8.759, 10.622], [8.221, 6.184, 10.81], [1.907, 9.24, 15.447], [4.216, 2.88, 5.301], [5.938, 8.504, 11.634], [6.15, 9.984, 12.282], [6.851, 4.824, 14.481], [3.497, 3.229, 9.72], [1.594, 2.156, 5.694], [10.28, 0.24, 6.048], [2.362, 7.375, 8.719], [4.68, 7.593, 9.667], [2.154, 9.727, 12.77], [8.092, 7.309, 8.236], [8.274, 1.846, 9.637], [3.886, 4.006, 12.08], [6.355, 3.323, 10.985], [3.715, 9.208, 7.493], [8.866, 5.995, 12.324], [8.689, 8.728, 10.572], [5.203, 6.975, 5.851], [8.144, 5.267, 13.586], [8.313, 3.641, 7.82], [7.632, 9.718, 12.925], [8.832, 8.952, 12.202], [0.012, 2.103, 7.845], [10.036, 3.762, 9.766], [4.516, 6.73, 7.291], [3.172, 1.799, 5.972], [5.078, 5.465, 5.226], [3.427, 1.845, 7.582], [1.42, 3.127, 11.579], [10.162, 5.072, 12.097], [3.462, 0.288, 5.415], [4.916, 3.97, 7.538], [1.492, 6.564, 14.234], [6.402, 0.66, 11.161], [9.313, 2.744, 8.713], [5.476, 4.299, 11.952], [0.502, 9.185, 8.153], [5.457, 0.688, 19.027], [4.339, 4.333, 23.015], [1.863, 2.577, 24.773], [4.672, 6.082, 24.827], [9.922, 2.575, 24.827], [1.863, 6.08, 24.773], [1.374, 0.658, 11.165], [4.194, 6.269, 19.172], [3.229, 9.579, 23.3], [7.112, 9.581, 24.771], [5.817, 7.828, 24.401], [0.565, 4.324, 24.402], [4.339, 0.83, 23.016], [1.812, 7.83, 22.814], [0.564, 7.826, 24.401], [5.442, 7.977, 19.213], [8.247, 2.559, 21.142], [0.568, 0.825, 24.402], [8.48, 9.578, 23.3], [1.273, 3.684, 14.884], [3.024, 0.799, 19.42], [9.592, 0.827, 23.015], [4.232, 2.473, 19.246], [7.062, 7.826, 22.814], [2.927, 9.584, 21.237], [1.863, 9.578, 24.773], [3.257, 4.397, 19.268], [7.113, 6.081, 24.774], [8.457, 0.783, 19.367], [0.485, 9.578, 20.437], [7.111, 4.414, 20.727], [0.694, 9.111, 17.777], [0.486, 2.77, 20.538], [9.289, 2.703, 19.234], [1.779, 4.432, 20.709], [3.228, 6.082, 23.3], [5.814, 0.828, 24.402], [4.671, 9.578, 24.826], [7.11, 2.578, 24.772], [1.556, 7.741, 20.771], [9.461, 9.613, 19.069], [9.922, 6.076, 24.824], [1.812, 4.329, 22.817], [6.196, 1.654, 15.98], [8.478, 2.576, 23.301], [8.479, 6.076, 23.299], [4.669, 2.582, 24.828], [5.73, 9.632, 21.042], [2.987, 2.579, 21.151], [0.819, 1.572, 16.141], [9.589, 4.324, 23.016], [0.491, 1.194, 18.564], [3.229, 2.581, 23.3], [7.062, 0.828, 22.815], [0.328, 3.491, 17.762], [5.814, 4.33, 24.403], [2.767, 7.919, 13.987], [7.059, 4.33, 22.817], [8.094, 6.18, 21.258], [1.812, 0.831, 22.815], [9.59, 7.827, 23.012], [6.915, 7.81, 20.656], [8.169, 7.858, 18.798], [3.013, 6.115, 21.233], [6.809, 0.848, 20.632], [4.377, 7.988, 15.23], [4.34, 7.83, 23.013], [9.922, 9.576, 24.826], [1.583, 0.925, 20.711], [7.173, 3.963, 15.819], [4.207, 9.57, 19.603], [8.293, 9.351, 20.949], [8.076, 8.016, 17.196], [5.716, 5.797, 20.361], [8.372, 4.392, 19.245], [0.636, 6.046, 20.302], [2.637, 2.41, 17.598], [2.909, 7.831, 19.361], [6.098, 6.15, 14.942], [8.051, 2.435, 17.507], [6.748, 2.786, 16.832], [4.71, 6.179, 17.239], [1.937, 8.753, 16.957], [5.761, 2.708, 20.58], [4.53, 0.164, 15.568], [8.878, 6.927, 16.521], [1.15, 2.194, 17.568], [3.255, 9.447, 17.459], [5.098, 10.325, 13.431], [5.954, 3.979, 13.463], [2.946, 1.726, 14.746], [1.541, 2.219, 14.853], [5.643, 3.274, 17.8], [0.672, 1.502, 13.74], [8.611, 9.437, 17.096], [1.979, 7.208, 16.895], [2.326, 9.897, 11.117], [0.463, 5.713, 15.992]]}, "structure_after_r2SCAN": {"cell_angstrom": [10.5, 10.5, 30.0], "elements": "Si Si O O O O Si Si O Si Si Si O O Si O O O O O Si Si Si O Si Si O O Si Si O Si O O O O O Si Si O O O O O O O O O O O Si O Si O O O Si O O O Si O O O O O O O O Si Si O O O O O O O O Hf Hf O Hf Hf O O Hf O O Hf Hf O O O Hf O O O O O O O Hf O O Hf Hf Hf Hf O O Hf Hf O O O Hf Hf O O O O O O Hf O O Hf Hf O O O O Hf O O Hf O O O Hf O Hf O P O O O O O O O P O P O La O P O O O O P O O O O P La", "tags": "01010001011101111101010101100000111011110001101110110101101000011001101012222211222222211221121212121111111222211221222111212212121221111122111111111111111111111111111111", "positions_angstrom": [[0.085, 1.847, 6.244], [1.055, 8.1, 9.205], [5.733, 1.923, 8.906], [3.698, 10.194, 10.454], [9.48, 2.924, 5.612], [9.494, 8.159, 6.184], [8.336, 3.964, 6.239], [0.867, 0.538, 12.549], [6.788, 7.422, 5.954], [2.845, 3.961, 10.926], [6.726, 2.044, 10.185], [5.931, 7.448, 15.892], [6.843, 3.628, 5.665], [5.719, 6.052, 11.423], [5.029, 7.514, 11.185], [3.778, 7.688, 12.173], [7.179, 8.412, 16.474], [10.052, 10.205, 12.452], [8.656, 5.58, 6.135], [9.318, 7.706, 12.75], [0.212, 9.227, 6.535], [0.58, 4.437, 10.799], [4.4, 2.756, 8.511], [1.953, 5.139, 10.197], [8.275, 7.118, 6.616], [8.779, 7.432, 9.705], [10.365, 7.072, 9.5], [4.267, 8.167, 5.172], [3.259, 9.254, 5.922], [3.869, 7.798, 8.291], [1.657, 8.867, 5.811], [5.261, 3.991, 5.926], [1.459, 8.882, 10.586], [8.272, 6.326, 10.781], [2.4, 9.742, 15.378], [4.216, 2.88, 5.301], [6.061, 8.702, 11.473], [6.196, 10.121, 12.242], [7.118, 5.098, 14.306], [3.563, 3.112, 9.792], [1.594, 2.156, 5.694], [10.28, 0.24, 6.048], [2.362, 7.375, 8.719], [4.743, 7.682, 9.611], [2.194, 9.951, 12.674], [8.092, 7.309, 8.236], [8.281, 1.881, 9.646], [3.981, 4.263, 11.996], [6.398, 3.497, 10.899], [3.715, 9.208, 7.493], [9.074, 6.197, 12.202], [8.721, 8.879, 10.495], [5.203, 6.975, 5.851], [8.416, 5.332, 13.38], [8.313, 3.641, 7.82], [7.668, 9.839, 12.906], [8.885, 9.141, 12.124], [0.012, 2.103, 7.845], [10.061, 3.772, 9.758], [4.516, 6.73, 7.291], [3.172, 1.799, 5.972], [5.078, 5.465, 5.226], [3.427, 1.845, 7.582], [1.5, 3.303, 11.591], [10.429, 5.408, 11.884], [3.462, 0.288, 5.415], [4.916, 3.97, 7.538], [1.88, 7.01, 14.17], [6.433, 0.869, 11.231], [9.313, 2.744, 8.713], [5.579, 4.509, 11.883], [0.502, 9.185, 8.153], [6.038, 1.159, 18.863], [4.924, 4.821, 22.8], [2.447, 3.066, 24.558], [5.256, 6.571, 24.612], [10.506, 3.064, 24.613], [2.447, 6.568, 24.559], [1.42, 0.819, 11.008], [4.773, 6.728, 18.983], [3.813, 10.068, 23.085], [7.696, 10.07, 24.557], [6.401, 8.317, 24.187], [1.15, 4.813, 24.188], [4.924, 1.319, 22.801], [2.396, 8.319, 22.6], [1.149, 8.315, 24.187], [6.013, 8.443, 19.025], [8.848, 3.045, 20.913], [1.152, 1.314, 24.188], [9.064, 10.067, 23.085], [1.306, 4.015, 14.566], [3.599, 1.291, 19.234], [10.176, 1.316, 22.8], [4.81, 2.95, 19.095], [7.646, 8.314, 22.6], [3.51, 10.06, 21.028], [2.447, 10.066, 24.558], [3.802, 4.844, 19.03], [7.698, 6.57, 24.56], [9.04, 1.241, 19.161], [1.048, 10.073, 20.276], [7.725, 4.896, 20.508], [1.275, 9.484, 17.717], [1.071, 3.248, 20.298], [9.857, 3.151, 18.998], [2.353, 4.913, 20.495], [3.812, 6.57, 23.086], [6.399, 1.317, 24.188], [5.255, 10.067, 24.612], [7.694, 3.066, 24.557], [2.141, 8.231, 20.556], [10.026, 10.063, 18.888], [10.507, 6.565, 24.61], [2.396, 4.818, 22.602], [6.614, 1.976, 15.855], [9.063, 3.064, 23.086], [9.063, 6.565, 23.085], [5.253, 3.071, 24.613], [6.323, 10.102, 20.853], [3.567, 3.082, 20.955], [1.215, 1.942, 15.946], [10.174, 4.813, 22.801], [1.077, 1.608, 18.362], [3.813, 3.07, 23.085], [7.646, 1.317, 22.601], [0.948, 3.898, 17.546], [6.398, 4.819, 24.189], [3.19, 8.348, 13.947], [7.643, 4.819, 22.602], [8.691, 6.651, 21.038], [2.396, 1.32, 22.6], [10.174, 8.316, 22.798], [7.493, 8.269, 20.446], [8.718, 8.307, 18.604], [3.604, 6.584, 21.013], [7.393, 1.321, 20.427], [4.848, 8.376, 15.136], [4.925, 8.319, 22.799], [10.506, 10.065, 24.612], [2.147, 1.401, 20.506], [7.542, 4.292, 15.632], [4.804, 10.045, 19.422], [8.877, 9.811, 20.736], [8.648, 8.431, 17.0], [6.313, 6.25, 20.142], [8.959, 4.844, 18.989], [1.23, 6.535, 20.075], [3.206, 2.716, 17.237], [3.5, 8.304, 19.164], [6.556, 6.533, 14.718], [8.549, 2.836, 17.293], [7.211, 3.126, 16.654], [5.339, 6.576, 17.086], [2.497, 9.176, 16.855], [6.352, 3.188, 20.388], [4.697, 0.761, 15.406], [9.446, 7.315, 16.37], [1.711, 2.567, 17.316], [3.801, 9.928, 17.318], [5.054, 10.416, 13.323], [6.078, 4.262, 13.406], [3.098, 2.173, 14.282], [1.683, 2.578, 14.54], [6.143, 3.665, 17.63], [0.728, 1.709, 13.617], [9.225, 9.833, 16.88], [2.584, 7.65, 16.735], [2.375, 10.056, 11.022], [0.95, 6.085, 15.897]]}, "run_times": ["melt and quench of 2 cells with the learned potential PET-MAD, 64 runs (170 atoms): 2,454 to 5,757 s each on 4 vCPUs (AMD EPYC, Intel Xeon).", "r²SCAN relaxation, 128 runs (170 atoms): 108 to 1,222 s each on 16 vCPUs (AMD EPYC, Intel Xeon).", "HSE06 single point, 4 runs (170 atoms): 408 to 921 s each on 16 vCPUs (AMD EPYC, Intel Xeon)."]}